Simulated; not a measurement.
{"formula": "Mg5Pd6Ga", "space_group": "Immm", "property": "orbital make-up of the electronic states", "method": {"name": "r²SCAN, with Löwdin's projections of the states", "program": "our DFT code", "known_error": "In our tests on 61 crystals, our DFT code and VASP agreed within 0.05 eV on a centre and 1 point on a share nine times in ten, but another choice of orbitals often changes a share by 10 to 60% of itself, and typically moves a centre by 0.1 eV, or by 0.3 for an early metal's d and 0.7 for a metal's p."}, "notes": ["Our DFT code projects the states on free atoms' orbitals, made orthogonal by Löwdin's method, and our own script averages over energy, so counts and shares are approximate.", "A shell's centre is the mean energy of the middle 80% of its filled states, over all its element's atoms, and its marks are the means around their 10% and 90% points. Its count includes its share of the bonds, so a formally empty shell has one too.", "Energies are from the Fermi level, and states are counted down to −12 eV, or −17 for Ga 4s and Ga 4p. A shell may have gaps between its marks, so its centre is a mean and needn't be a level. Weight in a distant band can pull a mark far out, and the centre too.", "Densities of states are of both spins, and are converged to about 5%, except beside narrow peaks and in dips. Those at the Fermi level are averaged over about 0.1 eV, so beside a steep edge they take in its tail."], "caution": "Some of these results are doubtful; see the notes after them.", "structure": {"cell": {"a": 4.451, "b": 6.245, "c": 13.332}, "sites": [["Mg", "2a", 0, 0, 0], ["Mg", "4i", 0, 0, 0.3292], ["Mg", "4j", 0.5, 0, 0.1656], ["Pd", "4h", 0, 0.2385, 0.5], ["Pd", "8l", 0, 0.2564, 0.1622], ["Ga", "2d", 0.5, 0, 0.5]], "relaxed_in": "r²SCAN", "starting_structure": "a calculated one from the Alexandria database"}, "values": {"filled_shells": {"Pd 4d": {"electrons_per_atom": 9.6, "centre_eV": -3.33, "lower_mark_eV": -4.6, "upper_mark_eV": -2.2}, "Ga 4s": {"electrons_per_atom": 1.3, "centre_eV": -7.11, "lower_mark_eV": -8.7, "upper_mark_eV": -2.0}, "Ga 4p": {"electrons_per_atom": 2.7, "centre_eV": -3.42, "lower_mark_eV": -5.9, "upper_mark_eV": -0.4}}, "states_at_the_fermi_level_per_eV_per_atom": 0.38, "mean_states_per_eV_per_atom_in_ranges_from_the_fermi_level": {"−1.5 to 0 eV": 0.26, "−0.3 to 0 eV": 0.4, "0 to 0.3 eV": 0.36, "0 to 1.5 eV": 0.3}, "shares_at_the_fermi_level_percent": {"Pd 4d": 31, "Ga 4p": 15, "Ga 4s": 2, "the rest": 53}, "states_at_the_fermi_level_per_eV_per_atom_of_its_element": {"Pd 4d": 0.23, "Ga 4s": 0.083, "Ga 4p": 0.67}}, "ground_state": {"method": "r²SCAN", "program": "our DFT code", "energy_above_hull_meV_per_atom": 0, "magnetic_order": "none"}, "notes_on_the_results": {"notes": ["Within 1.5 eV of the Fermi level the density of states, per eV and atom and averaged over about 0.1 eV, is highest (0.46) at −0.35 eV. Within 1.5 eV of the Fermi level it is lowest (0.16) at −0.75 eV.", "The rest of the states lies in shells that aren't named, such as most elements' outer s, or in no orbital, as between the atoms. At the Fermi level it is so large that the named shells are a poor description. Most metals' empty p shells aren't projected on, so their neighbours' counts and shares take in part of that weight."]}, "run_times": {"this_property": ["Our DFT code, r²SCAN single point with density of states (12 atoms, 9×9×9 k-mesh, 16×16×16 k-mesh for the density of states): 57 s on 16 vCPUs (AMD EPYC)."]}}